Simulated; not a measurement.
{"formula": "La2MgAlO6", "space_group": "R-3", "property": "magnetocrystalline anisotropy and orbital moments", "method": {"name": "r²SCAN with spin–orbit coupling, by second variation with a local stand-in for r²SCAN's exchange–correlation kernel in the spins' response", "program": "dft", "known_error": "On 20 ferromagnetic metals in our tests, given their measured structures and orders, it had the measured easy direction for 15 and the anisotropy constant within a factor of two for 10, but another order can reverse its sign."}, "notes": ["These values belong to the calculated collinear order, which may well not be the real one, and another order would have others.", "The finest k-mesh has 2,744 points, with 74 empty bands and a smearing of 0.1 eV.", "The remaining notes are on the crystal's structure and ground state.", "r²SCAN can give a metal moments that are too large, or that the real one lacks, and can choose the wrong order."], "caution": "The crystal's structure or ground state is in some doubt; see the notes after the results.", "structure": {"cell": {"a": 5.522, "c": 13.168}, "sites": [["La", "6c", 0, 0, 0.2506], ["Mg", "3a", 0, 0, 0], ["Al", "3b", 0, 0, 0.5], ["O", "18f", 0.0137, 0.4467, 0.2476]], "relaxed_in": "r²SCAN", "starting_structure": "a calculated one from the Alexandria database"}, "values": {"anisotropy_constant_MJ_per_m3": null}, "ground_state": {"method": "r²SCAN", "program": "dft", "energy_above_hull_meV_per_atom": 89, "magnetic_order": "ferromagnetic"}, "notes_on_the_results": {"notes": ["None of the figures below is given as a value, since it is an oxide or a halide that comes out as a metal, which is often false and then spoils the anisotropy.", "Spin–orbit coupling is added to the collinear state by second variation. In r²SCAN the spin moments within atomic spheres are O 0.16 μB. The net spin moment gives μ₀M = 0.10 T.", "The easy axis comes out as c. Spins at right angles to it, along a, cost 0.0378 meV per magnetic atom more, so K = 0.313 MJ/m³, to within about 0.088 from the k-points and their smearing.", "Orbital moments within atomic spheres, in second variation, with the spins along c and then along a, and positive where parallel to the atom's spin: O 0.003 and 0.004 μB.", "The remaining notes are on the crystal's structure and ground state.", "The crystal's carriers and moments are those of holes in its anions' p bands. A functional without exact exchange spreads such holes too far, and so can a hybrid on the same symmetric structure. A real crystal would probably trap them, on single anions or in bonds between two, and not be a magnetic metal."]}, "run_times": {"this_property": ["r²SCAN single point with force-theorem magnetic anisotropy, 2 runs (10 atoms, 7×7×7 k-mesh, spin-polarised): 37 s and 92 s (14×14×14 k-mesh for the non-self-consistent bands) on 16 vCPUs (Intel Xeon).", "pymatgen, Ewald sums of magnetic dipoles: 1 s on 4 vCPUs (AMD EPYC).", "Together these used 34 vCPU-minutes."]}}